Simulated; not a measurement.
{"formula": "ScGa6Al", "space_group": "P4/mmm", "property": "electric field gradients and quadrupole couplings", "method": {"name": "r²SCAN", "program": "dft", "known_error": "In our tests on 74 crystals, 83 quadrupole couplings of various elements lay typically 10% from the measured ones, and within 25% four times in five, though small ones can be far off."}, "notes": ["The gradients are for atoms at rest. Vzz is the tensor's principal value of largest size. A coupling is the size of eQVzz/h, for the isotope's tabulated quadrupole moment Q (Stone, IAEA, INDC(NDS)-0833, 2021). A site's number counts its element's sites in the structure's order."], "caution": "Some of these results are doubtful; see the notes after them.", "values": {"sites": {"Sc": {"Vzz_1e21_V_per_m2": 0.06, "asymmetry": 0.0, "isotope": "45Sc", "quadrupole_coupling_size_MHz": 0.336, "highest_NQR_line_MHz": 0.072}, "Ga1": {"Vzz_1e21_V_per_m2": -6.94, "asymmetry": 0.18, "isotope": "69Ga", "quadrupole_coupling_size_MHz": 28.7, "highest_NQR_line_MHz": 14.4}, "Ga2": {"Vzz_1e21_V_per_m2": 3.9, "asymmetry": 0.08, "isotope": "69Ga", "quadrupole_coupling_size_MHz": 16.1, "highest_NQR_line_MHz": 8.06}, "Al": {"Vzz_1e21_V_per_m2": -1.27, "asymmetry": 0.0, "Vzz_axis": "along c", "isotope": "27Al", "quadrupole_coupling_size_MHz": 4.49, "highest_NQR_line_MHz": 1.35}}}, "structure": {"cell": {"a": 5.894, "c": 3.939}, "sites": [["Sc", "1a", 0, 0, 0], ["Ga", "2f", 0, 0.5, 0], ["Ga", "4k", 0.2582, 0.2582, 0.5], ["Al", "1c", 0.5, 0.5, 0]], "relaxed_in": "r²SCAN", "starting_structure": "a calculated one from the Alexandria database"}, "ground_state": {"method": "r²SCAN", "program": "dft", "energy_above_hull_meV_per_atom": 101, "magnetic_order": "none"}, "notes_on_the_results": {"notes": ["By Löwdin's projections, Al's p orbital along the axis of Vzz holds 0.60 electrons, and the two across it 0.54 each on average. These counts move charge from anions to cations, so they compare only between sites with like neighbours, and to about 0.03 electron. In our tests an imbalance of under 0.2 electron followed the gradient poorly.", "At Sc, Ga1 and Ga2, a coarser mesh of k-points may change the gradient by up to a quarter, or by 0.04 × 10²¹ V/m² where it is small."]}, "run_times": {"this_property": ["r²SCAN single point with electric field gradients (8 atoms, 2,744 k-points): 20 s on 16 vCPUs (AMD EPYC).", "r²SCAN single point with electric field gradients (8 atoms, 1,408 k-points): 17 s on 4 vCPUs (AMD EPYC).", "r²SCAN single point (8 atoms, 648 k-points): 19 s on 4 vCPUs (AMD EPYC).", "Together these used 7.7 vCPU-minutes."]}}